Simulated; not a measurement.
{"formula": "Ca3Be2(HPO4)2(PO4)2·4H2O", "space_group": "P2_1/c", "property": "electric field gradients and quadrupole couplings", "method": {"name": "r²SCAN", "program": "dft", "known_error": "In our tests on 74 crystals, 83 quadrupole couplings of various elements lay typically 10% from the measured ones, and within 25% four times in five, though small ones can be far off."}, "notes": ["The gradients are for atoms at rest. Vzz is the tensor's principal value of largest size. A coupling is the size of eQVzz/h, for the isotope's tabulated quadrupole moment Q (Stone, IAEA, INDC(NDS)-0833, 2021). A site's number counts its element's sites in the structure's order.", "Our tests had no ²H. Where water or a CH₃, NH₃ or NH₄ group turns, a measured coupling is an average, and can be far smaller.", "The remaining notes are on the crystal's structure and ground state.", "The gap in r²SCAN is typically 20 to 30% too narrow, by our tests."], "caution": "Some of these results are doubtful; see the notes after them.", "values": {"sites": {"Ca1": {"Vzz_1e21_V_per_m2": 4.38, "asymmetry": 0.66, "isotope": "43Ca", "quadrupole_coupling_size_MHz": 4.32, "highest_NQR_line_MHz": 0.883}, "Ca2": {"Vzz_1e21_V_per_m2": -2.31, "asymmetry": 0.61, "isotope": "43Ca", "quadrupole_coupling_size_MHz": 2.28, "highest_NQR_line_MHz": 0.47}, "Be": {"Vzz_1e21_V_per_m2": 0.121, "asymmetry": 0.98, "isotope": "9Be", "quadrupole_coupling_size_MHz": 0.155, "highest_NQR_line_MHz": 0.089}, "H1": {"Vzz_1e21_V_per_m2": 3.24, "asymmetry": 0.12, "isotope": "2H", "quadrupole_coupling_size_MHz": 0.224, "highest_NQR_line_MHz": 0.174}, "H2": {"Vzz_1e21_V_per_m2": 3.39, "asymmetry": 0.11, "isotope": "2H", "quadrupole_coupling_size_MHz": 0.234, "highest_NQR_line_MHz": 0.182}, "H3": {"Vzz_1e21_V_per_m2": 3.42, "asymmetry": 0.11, "isotope": "2H", "quadrupole_coupling_size_MHz": 0.236, "highest_NQR_line_MHz": 0.183}, "H4": {"Vzz_1e21_V_per_m2": 3.6, "asymmetry": 0.09, "isotope": "2H", "quadrupole_coupling_size_MHz": 0.249, "highest_NQR_line_MHz": 0.192}, "H5": {"Vzz_1e21_V_per_m2": 2.85, "asymmetry": 0.11, "isotope": "2H", "quadrupole_coupling_size_MHz": 0.197, "highest_NQR_line_MHz": 0.153}, "P1": {"Vzz_1e21_V_per_m2": -1.52, "asymmetry": 0.74}, "P2": {"Vzz_1e21_V_per_m2": 2.34, "asymmetry": 0.48}, "O1": {"Vzz_1e21_V_per_m2": 8.15, "asymmetry": 0.11, "Vzz_axis": "towards a neighbouring P", "isotope": "17O", "quadrupole_coupling_size_MHz": 5.04, "highest_NQR_line_MHz": 1.51}, "O2": {"Vzz_1e21_V_per_m2": -12.9, "asymmetry": 0.81, "Vzz_axis": "at 90° to the line to its nearest atom, an H", "isotope": "17O", "quadrupole_coupling_size_MHz": 8.01, "highest_NQR_line_MHz": 2.18}, "O3": {"Vzz_1e21_V_per_m2": 8.04, "asymmetry": 0.24, "Vzz_axis": "towards a neighbouring P", "isotope": "17O", "quadrupole_coupling_size_MHz": 4.97, "highest_NQR_line_MHz": 1.48}, "O4": {"Vzz_1e21_V_per_m2": -12.4, "asymmetry": 0.9, "Vzz_axis": "at 89° to the line to its nearest atom, an H", "isotope": "17O", "quadrupole_coupling_size_MHz": 7.7, "highest_NQR_line_MHz": 2.07}, "O5": {"Vzz_1e21_V_per_m2": 7.93, "asymmetry": 0.24, "Vzz_axis": "towards a neighbouring P", "isotope": "17O", "quadrupole_coupling_size_MHz": 4.91, "highest_NQR_line_MHz": 1.45}, "O6": {"Vzz_1e21_V_per_m2": 8.93, "asymmetry": 0.3, "Vzz_axis": "towards a neighbouring P", "isotope": "17O", "quadrupole_coupling_size_MHz": 5.53, "highest_NQR_line_MHz": 1.63}, "O7": {"Vzz_1e21_V_per_m2": 8.9, "asymmetry": 0.39, "Vzz_axis": "towards a neighbouring P", "isotope": "17O", "quadrupole_coupling_size_MHz": 5.51, "highest_NQR_line_MHz": 1.61}, "O8": {"Vzz_1e21_V_per_m2": 9.42, "asymmetry": 0.19, "Vzz_axis": "towards a neighbouring P", "isotope": "17O", "quadrupole_coupling_size_MHz": 5.83, "highest_NQR_line_MHz": 1.74}, "O9": {"Vzz_1e21_V_per_m2": 12.4, "asymmetry": 0.84, "Vzz_axis": "at 30° to the line to its nearest atom, an H", "isotope": "17O", "quadrupole_coupling_size_MHz": 7.69, "highest_NQR_line_MHz": 2.09}, "O10": {"Vzz_1e21_V_per_m2": 9.38, "asymmetry": 0.32, "Vzz_axis": "towards a neighbouring P", "isotope": "17O", "quadrupole_coupling_size_MHz": 5.8, "highest_NQR_line_MHz": 1.71}}}, "structure": {"cell": {"a": 7.042, "b": 15.016, "c": 7.323, "beta": 96.23}, "sites": [["Ca", "2a", 0, 0, 0], ["Ca", "4e", 0.045, 0.1965, 0.3601], ["Be", "4e", 0.4483, 0.7094, 0.1275], ["H", "4e", 0.1703, 0.5169, 0.144], ["H", "4e", 0.2669, 0.0225, 0.3707], ["H", "4e", 0.2753, 0.5836, 0.2791], ["H", "4e", 0.3726, 0.0839, 0.521], ["H", "4e", 0.4721, 0.562, 0.6246], ["P", "4e", 0.2341, 0.6516, 0.7911], ["P", "4e", 0.3518, 0.1514, 0.0237], ["O", "4e", 0.0359, 0.6722, 0.8468], ["O", "4e", 0.1464, 0.5626, 0.2353], ["O", "4e", 0.1488, 0.1404, 0.0729], ["O", "4e", 0.2459, 0.0625, 0.4727], ["O", "4e", 0.2433, 0.562, 0.6895], ["O", "4e", 0.2713, 0.7278, 0.6561], ["O", "4e", 0.3578, 0.2379, 0.9118], ["O", "4e", 0.3899, 0.6461, 0.9549], ["O", "4e", 0.3918, 0.0702, 0.8973], ["O", "4e", 0.4967, 0.6483, 0.311]], "relaxed_in": "r²SCAN", "starting_structure": "a calculated one from the Materials Project"}, "ground_state": {"method": "r²SCAN", "program": "dft", "energy_above_hull_meV_per_atom": 0, "magnetic_order": "none"}, "notes_on_the_results": {"notes": ["By Löwdin's projections, O2's p orbital along the axis of Vzz holds 1.90 electrons, and the two across it 1.57 each on average; O4's p orbital along the axis of Vzz holds 1.89 electrons, and the two across it 1.57 each on average; O9's p orbital along the axis of Vzz holds 1.46 electrons, and the two across it 1.81 each on average. These counts move charge from anions to cations, so they compare only between sites with like neighbours, and to about 0.03 electron. In our tests such counts followed large changes of a gradient, but not always those of about 10%.", "Where the asymmetry is near 1, Vzz's sign and axis say little."]}, "run_times": {"this_property": ["r²SCAN single point with electric field gradients (78 atoms, 60 k-points): 43 s on 16 vCPUs (Intel Xeon).", "r²SCAN single point (78 atoms, 60 k-points): 1.8 min on 16 vCPUs (Intel Xeon).", "Together these used 41 vCPU-minutes."]}}